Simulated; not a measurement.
{"formula": "NbRh2Au", "space_group": "Pmmn", "property": "orbital make-up of the electronic states", "method": {"name": "r²SCAN, with Löwdin's projections of the states", "program": "our DFT code", "known_error": "In our tests on 61 crystals, our DFT code and VASP agreed within 0.05 eV on a centre and 1 point on a share nine times in ten, but another choice of orbitals often changes a share by 10 to 60% of itself, and typically moves a centre by 0.1 eV, or by 0.3 for an early metal's d and 0.7 for a metal's p."}, "notes": ["Our DFT code projects the states on free atoms' orbitals, made orthogonal by Löwdin's method, and our own script averages over energy, so counts and shares are approximate.", "A shell's centre is the mean energy of the middle 80% of its filled states, over all its element's atoms, and its marks are the means around their 10% and 90% points. Its count includes its share of the bonds, so a formally empty shell has one too.", "Energies are from the Fermi level, and states are counted down to −12 eV, or −17 for Nb 4d. A shell may have gaps between its marks, so its centre is a mean and needn't be a level. Weight in a distant band can pull a mark far out, and the centre too.", "Densities of states are of both spins, and are converged to about 5%, except beside narrow peaks and in dips. Those at the Fermi level are averaged over about 0.1 eV, so beside a steep edge they take in its tail.", "The rest of the states lies in shells that aren't named, such as most elements' outer s, or in no orbital, as between the atoms. Most metals' empty p shells aren't projected on, so their neighbours' counts and shares take in part of that weight.", "These states are calculated without spin–orbit coupling, which would split Au 5d."], "structure": {"origin_choice": 2, "cell": {"a": 4.473, "b": 5.75, "c": 4.779}, "sites": [["Nb", "2a", 0.25, 0.25, 0.191], ["Rh", "4e", 0.25, 0.0037, 0.6773], ["Au", "2b", 0.25, 0.75, 0.1766]], "relaxed_in": "r²SCAN", "starting_structure": "a calculated one from the Alexandria database"}, "values": {"filled_shells": {"Nb 4d": {"electrons_per_atom": 4.1, "centre_eV": -3.01, "lower_mark_eV": -6.2, "upper_mark_eV": -0.8}, "Rh 4d": {"electrons_per_atom": 8.3, "centre_eV": -2.7, "lower_mark_eV": -5.4, "upper_mark_eV": -0.9}, "Au 5d": {"electrons_per_atom": 9.5, "centre_eV": -5.37, "lower_mark_eV": -6.4, "upper_mark_eV": -2.3}}, "states_at_the_fermi_level_per_eV_per_atom": 0.6, "mean_states_per_eV_per_atom_in_ranges_from_the_fermi_level": {"−1.5 to 0 eV": 0.91, "−0.3 to 0 eV": 0.43, "0 to 0.3 eV": 0.63, "0 to 1.5 eV": 0.64}, "shares_at_the_fermi_level_percent": {"Rh 4d": 50, "Nb 4d": 29, "Au 5d": 8, "the rest": 14}, "states_at_the_fermi_level_per_eV_per_atom_of_its_element": {"Nb 4d": 0.69, "Rh 4d": 0.6, "Au 5d": 0.18}}, "ground_state": {"method": "r²SCAN", "program": "our DFT code", "energy_above_hull_meV_per_atom": 28, "magnetic_order": "none"}, "notes_on_the_results": {"notes": ["Within 1.5 eV of the Fermi level the density of states, per eV and atom and averaged over about 0.1 eV, is highest (1.42) at the lower end of that range. Within 1.5 eV of the Fermi level it is lowest (0.38) at −0.20 eV."]}, "run_times": {"this_property": ["Our DFT code, r²SCAN single point with density of states (8 atoms, 384 k-points, 2,520-point k-mesh for the density of states): 27 s on 16 vCPUs (AMD EPYC)."]}}